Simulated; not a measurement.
{"formula": "TlLaO", "space_group": "P4/nmm", "property": "band gap", "method": {"name": "HSE06, without phonons or spin–orbit coupling, but for the values that name the coupling", "program": "dft", "known_error": "In our tests HSE06 closed several narrow gaps, of up to 0.3 eV, and an optical one of 0.75 eV. A zero can also be false where the real crystal has a lower symmetry."}, "notes": ["The calculation keeps the crystal's symmetry, so it could miss a gap that needs orbitals or charges to order, or atoms to pair."], "values": {"band_gap_eV": 0.0, "band_gap_with_spin_orbit_eV": 0.0}, "structure": {"origin_choice": 2, "cell": {"a": 4.082, "c": 8.629}, "sites": [["Tl", "2c", 0.25, 0.25, 0.4074], ["La", "2c", 0.25, 0.25, 0.8598], ["O", "2a", 0.75, 0.25, 0]], "relaxed_in": "r²SCAN", "starting_structure": "a guess, made by putting other elements into another crystal's structure, and relaxing or resizing it with learned potentials"}, "ground_state": {"method": "r²SCAN", "program": "dft", "energy_above_hull_meV_per_atom": 0, "band_gap_eV": 0.0, "band_gap_with_spin_orbit_eV": 0.0, "magnetic_order": "none"}, "notes_on_the_results": {"notes": ["When HSE06 is made self-consistent with spin–orbit coupling, there is still no gap."]}, "run_times": {"this_property": ["HSE06 single point with band energies (6 atoms, 128 k-points, bands at 3 k-points): 25 s on 16 vCPUs (Intel Xeon).", "r²SCAN+SOC single point with band energies (6 atoms, 192 k-points, with a search for the band edges over many further k-points): 5 s on 16 vCPUs (AMD EPYC).", "HSE06+SOC single point with band energies (6 atoms, 128 k-points, bands at 1 k-point): 40 s on 16 vCPUs (AMD EPYC).", "Together these used 19 vCPU-minutes."]}}